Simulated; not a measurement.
{"material": "Fm-3m MgO(100) on Fm-3m VN(100)", "what": "A dielectric film's permittivity, and the inverse capacitance of its ideal interface, calculated in r²SCAN+rVV10", "check_against_measurements": "The interface capacitance from this method failed its check against measurements, so it is only an ideal, abrupt interface's and shouldn't be taken for a real device's. On six measured capacitors it did worse than guessing, being about 60 m²/F too low for two of amorphous Al₂O₃, for which sapphire stood in, and from 7 too low to 9 too high for the others. The permittivities were far better than guessing, but also missed the bars that were set beforehand: the static one through a few crystals with soft modes, and the electronic one narrowly.", "cell": {"method": "Both lattices are from r²SCAN+rVV10 in VASP, and the electrode is strained to fit the film. This is the pair's smallest fit, whose faces needn't be those that would grow. The learned potential PET-MAD, with D3's dispersion, relaxed 32 placings and chose the endings and how the two lie. r²SCAN+rVV10 in our DFT code then relaxed the stack to 0.01 eV/Å, within any symmetry that it nearly had, and with the electrode's last 3 Å held where that potential left it. The DFT runs have no spin. It wasn't searched for unstable modes, and nothing tests whether the two would react.", "film": {"bulk_lattice_lengths_A": [4.185, 4.185, 4.185], "atoms": 22, "thickness_between_outer_atoms_A": 21.0, "plane_at_the_interface_before_relaxing": "1 Mg and 1 O"}, "electrode": {"bulk_lattice_lengths_A": [4.099, 4.099, 4.099], "atoms": 10, "thickness_between_outer_atoms_A": 8.1, "plane_at_the_interface_before_relaxing": "1 V and 1 N", "strain_in_the_plane": "+2.1% and +2.1%"}, "shortest_distance_across": "2.10 Å, from the electrode's N to the film's Mg"}, "definitions": "The permittivity is along the film's normal. For a film of thickness t, 1/C per area is t/(ε ε₀) plus this one interface's inverse capacitance, and a capacitor's other interface adds its own. t counts from where the film would begin if all its atoms had the density of its middle, and each Å by which that plane is moved into the film adds 11.29/ε m²/F. A negative value only means that the film acts thinner than t. The added oxide thickness is the same quantity in Å of SiO₂. The electrode's imperfect screening is included. A small part of that, the Fermi level's rise within its bands, was worked out from its levels outside the program. Here t counts from 1.05 Å above the electrode's highest atom. Our DFT code's own output counts t from the input's dielectric_boundary, midway between the two sides, and lacks that small part, so it prints another value.", "with_relaxed_ions": {"method": "r²SCAN+rVV10, on 9×9 k-points with 0.15 eV of Gaussian smearing. A charged sheet over the film draws in 3×10¹² electrons per cm², and the values come from a straight line through the potential's change in the film. The ions relax in its field, at 0 K, with the film free along its normal and in shear but clamped in its plane. Constant forces cancel those that the first relaxation left.", "program": "Our DFT code (PAW, 500 eV)", "known_error": "The permittivity was a median of 4% from measurements at room temperature, on 39 crystals, but four of the five measured above 30 came out 18 to 110% too high. The inverse capacitance failed its check, and in trials on about 40 stacks a thicker film, a tighter relaxation or an electrode's finer k-mesh moved it by up to 0.8 m²/F, but for one that then fell into another structure.", "errors_from_the_lines_bend_and_any_leak_alone": {"permittivity": 0.004, "inverse_capacitance_m2_per_F": 0.005}, "static_permittivity": 9.81, "inverse_interface_capacitance_m2_per_F": 0.2, "added_oxide_thickness_A": 0.1}, "with_frozen_ions": {"method": "r²SCAN+rVV10, on 9×9 k-points with 0.15 eV of Gaussian smearing. A charged sheet over the film draws in 3×10¹² electrons per cm², and the values come from a straight line through the potential's change in the film. The ions are frozen.", "program": "Our DFT code (PAW, 500 eV)", "known_error": "The permittivity was 5% too high on average, against 36 measured crystals. This inverse capacitance wasn't compared with measurements. A k-mesh twice as fine moved it by up to 0.3 m²/F on ten electrodes. VASP repeated it within 0.5 on five of the six stacks that had a value in both codes.", "warnings": ["Some of these results are doubtful; see the notes after them."], "errors_from_the_lines_bend_and_any_leak_alone": {"permittivity": 0.001, "inverse_capacitance_m2_per_F": 0.01}, "electronic_permittivity": 3.02, "inverse_interface_capacitance_m2_per_F": 1.2, "added_oxide_thickness_A": 0.4, "notes_on_the_results": {"warnings": ["The gate stack's results may be far off because 0.3% of the carriers leaked into the film. Try fewer carriers or a smaller smearing width. If the film atoms closest to the channel are conducting, move dielectric_boundary past them."]}}, "bulk_crystal": {"method": "The dielectric response of the film's bulk crystal in r²SCAN+rVV10, along the film's normal, at 0 K and in a fixed cell", "program": "our DFT code", "known_error": "Against measurements, the electronic value was 5% too high on average (41 crystals). The static one was a median of 5% off (43), but up to 60% too high where a mode is soft, and over three times too high in rutile.", "pressure_at_this_lattice_GPa": 1.3, "static_permittivity": 9.38, "electronic_permittivity": 3.01}, "structure": {"about": "As relaxed above. The first 22 atoms are the film's.", "cell_in_the_plane_A": [[2.959, 0.0], [0.0, 2.959]], "symbols": "Mg O Mg O Mg O Mg O Mg O Mg O Mg O Mg O Mg O Mg O Mg O V N V N V N V N V N", "positions_A": "2.96 3.04 37.23; 1.48 1.56 37.27; 1.48 1.56 35.15; 2.96 3.04 35.14; 2.96 3.04 33.04; 1.48 1.56 33.04; 1.48 1.56 30.94; 0.00 0.08 30.94; 2.96 3.04 28.84; 1.48 1.56 28.84; 1.48 1.56 26.74; 0.00 3.04 26.74; 0.00 0.08 24.64; 1.48 1.56 24.64; 1.48 1.56 22.54; 2.96 0.08 22.54; 0.00 0.08 20.44; 1.48 1.56 20.44; 1.48 1.56 18.34; 0.00 3.04 18.34; 0.00 3.04 16.24; 1.48 1.56 16.23; 1.48 1.38 6.23; 0.00 2.86 6.00; 0.00 2.86 8.02; 1.48 1.38 8.11; 1.48 1.57 10.13; 0.00 2.94 10.09; 0.00 2.73 12.15; 1.48 1.33 12.05; 1.48 1.61 13.99; 0.00 3.02 14.14"}, "run_times": ["structure search with the learned potential PET-MAD and D3 (32 atoms): 58 s on 16 vCPUs (AMD EPYC).", "r²SCAN+rVV10 relaxation of the stack in our DFT code (32 atoms): 62 s on 16 vCPUs (AMD EPYC).", "r²SCAN+rVV10 gating of the stack with frozen ions in our DFT code (32 atoms): 73 s on 16 vCPUs (AMD EPYC).", "r²SCAN+rVV10 gating of the stack with relaxed ions in our DFT code (32 atoms): 197 s on 16 vCPUs (AMD EPYC).", "r²SCAN+rVV10 dielectric response of the bulk crystal in our DFT code (2 atoms): 12 s on 16 vCPUs (AMD EPYC)."]}